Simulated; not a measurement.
{"material": "amorphous SiO₂/largely crystalline HfO₂ with an oxide layer of 50% Ac and 50% Hg", "family": "dipole layers between amorphous silica and largely crystalline hafnia", "design": {"dopant": "Hg", "codopant": "Ac", "share": 50}, "added_cations_1e14_per_cm2": {"Ac": 3.63, "Hg": 3.63}, "method": "Learned potentials made this structure. NEP89 quenched the two films, and PET-MAD relaxed them, and then, with every mass set to 25 u, melted the middle of the stack at 5000 K, held it at 3200 K for 4.5 ps, cooled it to 1400 K in 9 ps and then to 100 K, and relaxed it. r²SCAN at 500 eV (PAW, Γ point, dipole correction) then relaxed it for up to 12 steps, towards 0.12 eV/Å. Atoms tagged 0 stayed where the potentials put them, and those tagged 2 moved as one body. The undoped stacks' and crystalline oxides' values were calculated beforehand in the DFT code, with the same PAW files. A threshold shift is the vacuum step of a blank, which is the same stack with a layer of HfO₂, less this stack's.", "check_against_measurements": "This method missed its check: for six elements, differences between mean shifts were 0.32 V off, where 0.25 was allowed and predicting no change gives 0.44. That supports a large change's direction, and not its size. The other quantities are unchecked. No measured shift was compared for Ac. No measured shift was compared for Hg.", "limits": "There is no silicon channel, gate metal or fixed charge, and the layer was put at the interface by hand. The potentials have no explicit long-range electrostatics. PET-MAD's energies favour large dipoles more than r²SCAN's do, so it probably exaggerates differences between layers. The slab's free faces can set its gap. The melt's height is fixed by an assumed volume for each oxide, which the added thickness mostly repeats.", "note": "This is one small glass. Its step scatters from glass to glass by 0.6 to 1.2 V, depending on the layer, so only the mean of many is a prediction. A state's shares are as the DFT code divides it among the atoms, and another division would give other shares.", "zero_of_the_shifts": "The blank only adds HfO₂ to HfO₂, which should shift nothing, yet its vacuum step lies 0.26 ± 0.05 V from that of the stack with no layer, for an unknown cause. So the zero of these shifts is unsure by about that much, and those from the blank were mostly more negative than the measured ones.", "r2SCAN": {"vacuum_step_hafnia_less_silica_eV": -0.534, "slab_gap_eV": 2.08, "highest_filled_state_shares": {"O": 0.95, "Si": 0.0, "Hf": 0.05, "Hg": 0.0, "Ac": 0.0}, "lowest_empty_state_shares": {"O": 0.54, "Si": 0.02, "Hf": 0.01, "Hg": 0.4, "Ac": 0.03}, "threshold_shift_V": -1.084, "largest_force_left_eV_per_angstrom": 2.436, "dopants": {"Ac": {"effective_coordination_number": 5.88, "oxygen_bond_angstrom": 2.552, "share_of_its_oxygens_on_Si": 0.45, "share_of_its_oxygens_on_Hf": 0.45}, "Hg": {"effective_coordination_number": 2.14, "oxygen_bond_angstrom": 2.079, "share_of_its_oxygens_on_Si": 0.25, "share_of_its_oxygens_on_Hf": 0.38}}, "Si_O_Si_bridges": 44, "oxygens_on_one_Si": 8, "O_O_bonds": 0}, "structure_from_the_learned_potentials": {"cell_angstrom": [10.5, 10.5, 29.0], "elements": "O O O O Si O Si O O O O O Si O O Si Si Si O Si Si O O O Si O Si O O Si O O O Si O O O O O Si Si O O Si O O O O O Si Si O O O O O O Si Si O Si O O O Si Si O O Si O O Si O O Hf Hf O O O O O O O O O Hf Hf O Hf O Hf Hf Hf Hf O O Hf O Hf O O O O O O O O Hf Hf O Hf Hf Hf O O O Hf O O O O O O Hf O Hf O O O O O O Hf Hf O O O Hf O O O O Hf Hf Hg Ac Hg O Hg O O O Ac O O Ac O O O Ac O Hg", "tags": "101100001101111010111001000011101101111100010001011101000000111001010010112112121122211212111222212212111212222211222221211211111212212111122212111111111111111111", "positions_angstrom": [[4.281, 8.741, 9.522], [8.443, 6.073, 7.544], [5.871, 4.626, 12.107], [7.998, 1.768, 16.251], [9.724, 2.888, 8.026], [2.887, 0.908, 7.73], [4.263, 3.494, 6.698], [10.034, 6.24, 5.534], [0.708, 9.373, 9.852], [10.026, 0.368, 11.948], [4.219, 4.968, 6.031], [9.559, 6.527, 9.98], [3.364, 1.824, 8.985], [4.945, 6.22, 10.164], [0.773, 6.182, 12.021], [7.697, 0.242, 5.556], [1.431, 2.961, 11.138], [8.454, 5.959, 5.911], [5.28, 10.108, 11.71], [2.175, 5.838, 11.29], [5.024, 5.965, 11.791], [3.634, 6.554, 7.893], [2.22, 6.694, 5.729], [10.274, 3.23, 11.24], [1.938, 1.7, 6.644], [7.77, 4.581, 5.321], [6.352, 8.117, 5.815], [4.83, 7.526, 5.671], [7.985, 4.479, 9.948], [5.136, 10.01, 10.088], [7.816, 2.71, 11.788], [3.028, 2.708, 5.942], [8.898, 8.81, 8.682], [8.903, 5.461, 8.99], [8.655, 2.882, 6.838], [9.026, 2.114, 9.295], [9.142, 8.75, 14.766], [3.449, 5.736, 12.312], [2.102, 1.998, 9.991], [8.781, 3.143, 10.555], [7.491, 9.409, 8.198], [9.236, 10.458, 5.112], [0.541, 7.594, 7.629], [0.356, 9.576, 11.478], [6.641, 9.567, 5.083], [3.904, 3.24, 8.29], [10.012, 4.357, 8.66], [6.658, 9.829, 9.53], [6.643, 8.289, 7.398], [3.867, 7.162, 9.388], [6.56, 3.306, 12.691], [4.272, 0.526, 14.15], [7.672, 0.173, 7.19], [9.748, 8.346, 11.692], [0.144, 10.117, 7.397], [0.609, 8.67, 5.228], [5.844, 3.1, 6.527], [0.024, 8.908, 8.477], [0.727, 7.261, 6.029], [7.322, 1.73, 5.003], [9.78, 6.712, 11.595], [2.027, 4.384, 10.639], [2.457, 6.957, 10.162], [1.306, 0.767, 5.472], [0.179, 10.134, 5.766], [5.388, 0.633, 13.006], [0.671, 2.4, 7.445], [8.64, 6.247, 12.571], [3.73, 6.478, 6.295], [7.495, 7.1, 5.269], [4.551, 0.955, 9.652], [7.357, 3.101, 5.91], [7.812, 5.202, 19.907], [7.354, 10.47, 18.297], [7.444, 7.142, 23.569], [0.995, 3.422, 19.803], [0.789, 3.535, 14.901], [8.592, 1.892, 23.996], [3.258, 9.346, 16.654], [8.918, 3.644, 22.184], [0.107, 5.33, 20.238], [2.639, 6.967, 19.307], [3.342, 5.389, 23.994], [0.945, 3.64, 21.991], [0.906, 8.892, 23.949], [6.082, 0.284, 19.838], [6.61, 3.502, 16.217], [8.594, 8.89, 23.997], [3.858, 2.243, 18.341], [6.193, 3.644, 21.984], [3.764, 8.728, 18.559], [8.627, 1.61, 18.173], [4.045, 5.563, 18.754], [7.445, 3.642, 23.57], [3.348, 8.896, 23.993], [6.152, 8.894, 23.938], [4.784, 8.894, 22.463], [2.192, 1.66, 19.59], [10.036, 8.893, 22.474], [3.347, 1.893, 23.992], [10.257, 8.928, 20.374], [3.664, 3.642, 22.176], [5.199, 3.91, 18.236], [4.781, 7.164, 17.833], [4.924, 9.078, 20.257], [3.668, 7.143, 22.184], [7.492, 1.869, 19.963], [4.784, 1.894, 22.463], [7.448, 0.141, 23.57], [0.903, 1.894, 23.951], [10.035, 1.893, 22.476], [2.197, 3.641, 23.573], [0.759, 0.188, 19.882], [5.161, 2.139, 16.493], [8.917, 7.146, 22.178], [6.147, 5.393, 23.941], [2.197, 7.142, 23.574], [6.194, 7.141, 21.982], [0.946, 7.145, 21.99], [4.84, 4.525, 15.476], [3.667, 0.145, 22.176], [0.894, 0.366, 15.038], [6.824, 0.297, 13.692], [2.202, 0.142, 23.575], [10.419, 0.522, 18.01], [0.699, 7.252, 19.719], [2.57, 1.725, 16.852], [10.195, 1.87, 20.374], [4.946, 2.019, 20.221], [0.9, 5.397, 23.942], [5.34, 2.214, 12.554], [8.59, 5.395, 23.993], [4.781, 5.392, 22.465], [9.01, 5.106, 18.387], [6.151, 1.895, 23.937], [7.949, 5.371, 16.612], [4.98, 5.243, 20.39], [6.512, 3.714, 19.89], [10.11, 6.808, 18.144], [8.92, 0.142, 22.184], [0.946, 0.141, 21.994], [6.195, 0.142, 21.984], [1.625, 0.022, 16.769], [10.031, 5.396, 22.469], [1.075, 8.141, 14.148], [3.143, 2.733, 14.586], [8.62, 7.105, 15.749], [2.626, 4.048, 18.708], [5.364, 6.444, 15.184], [4.615, 0.253, 18.374], [1.817, 2.455, 12.592], [6.243, 8.234, 15.082], [9.866, 1.751, 13.896], [5.634, 7.208, 12.526], [1.624, 9.248, 12.398], [5.93, 10.344, 16.078], [10.161, 3.443, 18.318], [7.115, 3.393, 14.204], [1.819, 9.345, 18.805], [7.516, 8.536, 12.931], [7.61, 3.437, 18.057], [0.866, 5.622, 14.883]]}, "structure_after_r2SCAN": {"cell_angstrom": [10.5, 10.5, 29.0], "elements": "O O O O Si O Si O O O O O Si O O Si Si Si O Si Si O O O Si O Si O O Si O O O Si O O O O O Si Si O O Si O O O O O Si Si O O O O O O Si Si O Si O O O Si Si O O Si O O Si O O Hf Hf O O O O O O O O O Hf Hf O Hf O Hf Hf Hf Hf O O Hf O Hf O O O O O O O O Hf Hf O Hf Hf Hf O O O Hf O O O O O O Hf O Hf O O O O O O Hf Hf O O O Hf O O O O Hf Hf Hg Ac Hg O Hg O O O Ac O O Ac O O O Ac O Hg", "tags": "101100001101111010111001000011101101111100010001011101000000111001010010112112121122211212111222212212111212222211222221211211111212212111122212111111111111111111", "positions_angstrom": [[4.333, 8.751, 9.49], [8.443, 6.073, 7.544], [5.911, 4.598, 12.055], [7.688, 1.621, 16.311], [9.724, 2.888, 8.026], [2.887, 0.908, 7.73], [4.263, 3.494, 6.698], [10.034, 6.24, 5.534], [0.698, 9.425, 9.83], [10.035, 0.359, 12.064], [4.219, 4.968, 6.031], [9.665, 6.527, 9.944], [3.354, 1.833, 8.992], [4.993, 6.202, 10.103], [0.91, 6.337, 12.069], [7.697, 0.242, 5.556], [1.425, 3.029, 11.144], [8.454, 5.959, 5.911], [5.316, 10.08, 11.718], [2.273, 5.896, 11.282], [5.102, 5.954, 11.725], [3.634, 6.554, 7.893], [2.22, 6.694, 5.729], [10.263, 3.283, 11.213], [1.938, 1.7, 6.644], [7.77, 4.581, 5.321], [6.352, 8.117, 5.815], [4.83, 7.526, 5.671], [8.003, 4.53, 9.973], [5.153, 10.026, 10.089], [7.806, 2.712, 11.788], [3.028, 2.708, 5.942], [8.899, 8.8, 8.691], [8.922, 5.468, 8.98], [8.655, 2.882, 6.838], [9.008, 2.13, 9.296], [9.478, 8.42, 14.913], [3.545, 5.781, 12.275], [2.102, 2.055, 10.004], [8.771, 3.16, 10.55], [7.491, 9.409, 8.198], [9.236, 10.458, 5.112], [0.541, 7.594, 7.629], [0.358, 9.643, 11.429], [6.641, 9.567, 5.083], [3.904, 3.24, 8.29], [10.012, 4.357, 8.66], [6.674, 9.864, 9.526], [6.643, 8.289, 7.398], [3.917, 7.176, 9.364], [6.525, 3.279, 12.702], [4.216, 0.429, 14.115], [7.672, 0.173, 7.19], [9.757, 8.376, 11.675], [0.144, 10.117, 7.397], [0.609, 8.67, 5.228], [5.844, 3.1, 6.527], [0.024, 8.908, 8.477], [0.727, 7.261, 6.029], [7.322, 1.73, 5.003], [9.953, 6.784, 11.508], [1.991, 4.467, 10.629], [2.507, 7.016, 10.154], [1.306, 0.767, 5.472], [0.179, 10.134, 5.766], [5.367, 0.594, 13.026], [0.671, 2.4, 7.445], [8.868, 6.131, 12.532], [3.73, 6.478, 6.295], [7.495, 7.1, 5.269], [4.533, 0.961, 9.677], [7.357, 3.101, 5.91], [7.491, 5.075, 19.977], [7.054, 10.344, 18.362], [7.096, 7.01, 23.59], [0.694, 3.28, 19.838], [0.329, 3.316, 15.073], [8.244, 1.76, 24.018], [2.863, 9.227, 16.652], [8.57, 3.512, 22.205], [-0.222, 5.192, 20.232], [2.33, 6.834, 19.318], [2.994, 5.257, 24.015], [0.596, 3.508, 22.012], [0.557, 8.76, 23.97], [5.744, 0.141, 19.88], [6.371, 3.359, 16.282], [8.245, 8.758, 24.018], [3.558, 2.122, 18.398], [5.844, 3.512, 22.005], [3.424, 8.573, 18.572], [8.322, 1.497, 18.311], [3.734, 5.432, 18.755], [7.096, 3.51, 23.591], [3.0, 8.764, 24.014], [5.803, 8.762, 23.959], [4.436, 8.762, 22.484], [1.868, 1.512, 19.603], [9.687, 8.761, 22.496], [2.999, 1.761, 24.014], [9.919, 8.801, 20.392], [3.315, 3.51, 22.197], [4.904, 3.798, 18.225], [4.441, 7.039, 17.785], [4.562, 8.949, 20.255], [3.32, 7.011, 22.205], [7.149, 1.749, 20.022], [4.435, 1.762, 22.484], [7.099, 0.009, 23.591], [0.555, 1.762, 23.972], [9.687, 1.762, 22.497], [1.849, 3.509, 23.594], [0.429, 0.046, 19.935], [4.883, 2.026, 16.483], [8.568, 7.014, 22.199], [5.799, 5.261, 23.962], [1.849, 7.01, 23.595], [5.846, 7.009, 22.003], [0.598, 7.013, 22.011], [4.761, 4.457, 15.438], [3.319, 0.013, 22.198], [0.689, 0.384, 15.084], [6.814, 0.266, 13.726], [1.854, 0.01, 23.596], [10.081, 0.375, 18.038], [0.391, 7.142, 19.764], [2.276, 1.639, 16.907], [9.85, 1.724, 20.366], [4.611, 1.885, 20.234], [0.551, 5.265, 23.963], [5.341, 2.166, 12.567], [8.241, 5.263, 24.014], [4.433, 5.26, 22.486], [8.733, 4.969, 18.498], [5.803, 1.763, 23.958], [7.723, 5.248, 16.672], [4.643, 5.115, 20.395], [6.18, 3.613, 19.941], [9.768, 6.72, 18.201], [8.572, 0.01, 22.205], [0.598, 0.01, 22.015], [5.847, 0.01, 22.005], [1.296, -0.041, 16.869], [9.683, 5.264, 22.49], [0.896, 8.634, 13.991], [2.949, 2.584, 14.687], [8.65, 6.876, 15.894], [2.334, 3.913, 18.769], [5.394, 6.352, 15.227], [4.308, 0.117, 18.363], [1.843, 2.62, 12.605], [6.389, 8.109, 15.13], [9.316, 1.538, 14.121], [5.785, 7.192, 12.4], [1.724, 9.218, 12.206], [5.633, 10.202, 16.189], [9.871, 3.293, 18.352], [7.12, 3.352, 14.205], [1.488, 9.203, 18.848], [7.513, 8.509, 13.033], [7.322, 3.318, 18.117], [-0.766, 4.655, 13.802]]}, "run_times": ["melt and quench of 2 cells with the learned potential PET-MAD, 64 runs (162 atoms): 2,187 to 12,971 s each on 4 vCPUs (AMD EPYC, Intel Xeon).", "r²SCAN relaxation, 117 runs (162 atoms): 395 to 4,771 s each on 16 vCPUs (AMD EPYC, Intel Xeon).", "HSE06 single point (162 atoms): 1,364 s on 16 vCPUs (AMD EPYC)."]}